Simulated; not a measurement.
{"formula": "La3AgSnSe7", "space_group": "P6_3", "property": "electric field gradients and quadrupole couplings", "method": {"name": "r²SCAN+rVV10", "program": "dft", "known_error": "In our tests on 74 crystals, 83 quadrupole couplings of various elements lay typically 10% from the measured ones, and within 25% four times in five, though small ones can be far off."}, "notes": ["The gradients are for atoms at rest. Vzz is the tensor's principal value of largest size. A coupling is the size of eQVzz/h, for the isotope's tabulated quadrupole moment Q (Stone, IAEA, INDC(NDS)-0833, 2021). A site's number counts its element's sites in the structure's order.", "Spin–orbit coupling is left out, which can move the gradients at and beside Sn. In our tests it moved some heavy elements' by next to nothing, and Bi's in Bi₂Se₃ by over half.", "The remaining notes are on the crystal's structure and ground state.", "r²SCAN+rVV10 puts Cu's and Ag's filled d levels too high, so such a compound's gap is typically 0.6 to 1.1 eV too narrow, and can close."], "caution": "Some of these results are doubtful; see the notes after them.", "structure": {"cell": {"a": 10.839, "c": 6.26}, "sites": [["Ag", "2a", 0, 0, 0], ["La", "6c", 0.1347, 0.3576, 0.4409], ["Sn", "2b", "1/3", "2/3", 0.8586], ["Se", "2b", "1/3", "2/3", 0.2558], ["Se", "6c", 0.0886, 0.5734, 0.6914], ["Se", "6c", 0.1037, 0.2691, 0.9628]], "relaxed_in": "r²SCAN+rVV10", "starting_structure": "a calculated one from the Materials Project"}, "values": {"sites": {"Ag": {"Vzz_1e21_V_per_m2": 15.2, "asymmetry": 0.0}, "La": {"Vzz_1e21_V_per_m2": -5.75, "asymmetry": 0.98, "isotope": "139La", "quadrupole_coupling_size_MHz": 28.7, "highest_NQR_line_MHz": 5.5}, "Sn": {"Vzz_1e21_V_per_m2": -2.91, "asymmetry": 0.0}, "Se1": {"Vzz_1e21_V_per_m2": 29.4, "asymmetry": 0.0}, "Se2": {"Vzz_1e21_V_per_m2": 29.8, "asymmetry": 0.07}, "Se3": {"Vzz_1e21_V_per_m2": 9.22, "asymmetry": 0.62}}}, "ground_state": {"method": "r²SCAN+rVV10", "program": "dft", "energy_above_hull_meV_per_atom": 0, "magnetic_order": "none"}, "notes_on_the_results": {"notes": ["Where the asymmetry is near 1, Vzz's sign and axis say little."]}, "run_times": {"this_property": ["r²SCAN+rVV10 single point with electric field gradients (24 atoms, 96 k-points): 21 s on 16 vCPUs (AMD EPYC)."]}}